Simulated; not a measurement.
{"formula": "TaW7", "space_group": "P4/mmm", "property": "dilute substitutional solute", "of": {"solute": "La"}, "method": {"name": "r²SCAN supercell, relaxed in a fixed cell and corrected for its strain", "program": "dft", "known_error": "In pure non-magnetic metals, plain r²SCAN missed 22 measured heats of solution by 0.13 eV on average and up to 0.5, 32 changes of volume by 0.6 Å³ and up to 3.8, with transition metals' the worst, and 18 bindings with a vacancy by 0.07 eV and up to 0.2, and all three heats at saturation were 0.3 to 0.7 eV too high; no compound was checked."}, "notes": ["One atom of La took the place of one of Ta or W in a supercell of 64 atoms that repeats every 11.0 Å, and the atoms were relaxed in the fixed cell. Each of five unlike sites was calculated.", "An element's sites are numbered in the order in which the structure lists them.", "The values leave out spin–orbit coupling."], "structure": {"cell": {"a": 4.498, "c": 6.374}, "sites": [["Ta", "1a", 0, 0, 0], ["W", "1b", 0, 0, 0.5], ["W", "1c", 0.5, 0.5, 0], ["W", "1d", 0.5, 0.5, 0.5], ["W", "4i", 0, 0.5, 0.2524]], "relaxed_in": "r²SCAN", "starting_structure": "a calculated one from the Open Quantum Materials Database"}, "values": {"replaces": "Ta", "heat_of_solution_from_its_element_eV": 4.31, "chemical_potential_of_the_replaced_atom_for_that_heat_from_its_element_eV": -0.45, "heat_of_solution_at_saturation_eV": 4.31, "change_of_volume_Å3_per_solute_atom": 5.8}, "ground_state": {"method": "r²SCAN", "program": "dft", "energy_above_hull_meV_per_atom": 2, "magnetic_order": "none"}, "notes_on_the_results": {"notes": ["Its heat of solution on Ta is 4.31 eV, counted from double hcp La (space group P6_3/mmc). That is for the growth of the host that favours the solute most, with a chemical potential, counted from the element at 0 K, of −0.45 eV for Ta, in equilibrium with elemental W and solid TaW₅ from Alexandria. The heat would be 4.38 eV on W3, 4.62 eV on W4, 4.66 eV on W2 and 4.71 eV on W1, in the growth that favours each. None of the compounds of La that were calculated would form first in that growth, so the heat at saturation is the same. The higher the heat at saturation, the less dissolves.", "With the La on Ta, relaxing moves the nearest atoms: 14 W by 0.04 Å outwards on average. The La stays on the site, and as nearest neighbours has 14 W at 2.79 to 3.25 Å. By the cell's stress and the host's bulk modulus, each atom of La would swell the crystal by 5.8 Å³, or 36% of a mean atom's volume. For the fixed cell's strain, 0.02 eV has been taken off its energy there. This state has no moments, and no run started with one on the solute.", "On W3 the La would change the volume by +7.4 Å³, and has 14 W at 2.79 to 3.26 Å. On W4 it would change the volume by +7.7 Å³, and has 2 Ta at 2.78 Å and 12 W at 2.81 to 3.25 Å. On W2 it would change the volume by +7.8 Å³, and has 10 W at 2.82 to 3.26 Å and 4 Ta at 3.23 Å. On W1 it would change the volume by +7.7 Å³, and has 12 W at 2.80 to 3.25 Å and 2 Ta at 3.23 Å.", "No site between the atoms was calculated. Each cell was relaxed again after the La had been pushed 0.3 Å off its place, so that no symmetry could hold it. That gained no more than 0.02 eV. A lower form may still have been missed. Zero-point motion and the entropy of vibrations are left out."]}, "run_times": {"this_property": ["Choice of a supercell: 4 s on 16 vCPUs (AMD EPYC).", "r²SCAN single point (8 atoms, 1,536 k-points): 15 s on 4 vCPUs (AMD EPYC 9R45).", "r²SCAN single point, 2 runs (8 atoms, 1,536 k-points): 27 to 29 s each on 4 vCPUs.", "r²SCAN single point, 10 runs (64 atoms): from 33 s (3×3×3 k-mesh, spin-polarised) to 2.8 min (192 k-points) on 16 vCPUs (AMD EPYC), summing to 12 min.", "r²SCAN relaxation in a fixed cell, 15 runs (64 atoms, 3×3×3 k-mesh): from 29 s (4 steps) to 2.7 min (5 steps) on 16 vCPUs (AMD EPYC), summing to 18 min.", "Together these used 8.3 vCPU-hours.", "Its runs, timed or not, include those on the perfect crystal, but not any shared ones behind its elements' energies and its competing phases."]}}